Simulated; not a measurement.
{"step": "SiF2I2* → SiF2I* + I*", "face": "PtSi(011)", "about": "Part of a network of reactions for the thermal atomic layer deposition of PtSi on itself. The slab was cut from the crystal at rev-vdW-DF2's lattice (a = 5.657, b = 3.626, c = 5.967 Å), and is 8.2 Å thick, with its lowest 50% of atoms held and Si outermost. In rev-vdW-DF2 it had the lowest surface energy of 37 endings of 9 low-index faces that aren't polar, each in its smallest cell, at chemical potentials midway between those of the film's equilibria with its two neighbouring solids. In rev-vdW-DF2's tests of this slab with Cl, CO and an adatom, a finer k-mesh than the energies' moved an energy of adsorption by up to 0.02 eV (1.4%), and more held layers by 0.11 eV (9.7%), where the percentages are of those energies' mean size.", "method": "Plane-wave PAW DFT in our DFT code. rev-vdW-DF2 made the structures and vibrations, from starts that learned potentials proposed, and r²SCAN+rVV10, optB88-vdW and RPBE are single points on those structures. optB88-vdW is close kin to rev-vdW-DF2, so their agreement shows little, and RPBE has no dispersion, so it binds large fragments too weakly. A star marks what is adsorbed. Each fragment is alone in its cell on a clean face, where a film that grows is crowded and rough. Energies are electronic, with no zero-point energy unless they say so. The slab is Pt48Si48, with its lowest 48 atoms held, in a cell of 1.58 nm² by 27.5 Å, with a dipole correction. Its k-mesh is 2×2 shifted for structures and 2×2 shifted for energies, which are extrapolated from a Gaussian smearing of 0.2 eV. Each energy had a search for lower electronic states. rev-vdW-DF2's also tested for a magnet, and the other methods have spin only where it found one. Wavenumbers are with the slab held still, so by the reduced mass the stretch of a bond to one of its atoms is too low, by up to about half where that atom is much the lighter. Reactants and products are each at their lowest found, and apart, from runs that aren't among those timed here. For a metal complex that any cycle doses, a whole silane, H2, O2, O3 and N2O, that is only among the forms in which it lands from the gas. Free molecules and solids were relaxed in rev-vdW-DF2 too, in cells and meshes of their own, and each method has one cutoff for them and the slab. Atoms count as bonded within 1.22 times the sum of their covalent radii plus 0.1 Å, and hollows of different stacking aren't told apart.", "search": "The learned potential PET-MAD began 18 scans and 40 guesses with the bonds half made, and refined the lowest, which it also tried at 24 other places. Another learned potential climbed from 32 copies of the lowest tops. DFT tried 4 of the lowest paths, and a lower one may exist. Moves between sites and conformers are taken to be faster than the step. One calculator jumped between all these structures, which is the likely cause of any warning on its trajectory's energy.", "known_errors": ["Against 15 barriers of small molecules on Ru, Rh, Ir and NiAl, derived from measurements (three are those of functionals that match molecular beams, one of them RPBE), the mean absolute error was 0.41 eV (46% of the mean size) in rev-vdW-DF2, 0.50 (55%) in r²SCAN+rVV10, 0.35 (39%) in optB88-vdW and 0.16 (18%) in RPBE. On average rev-vdW-DF2 put the 7 from the gas 0.56 eV (77%) too low, the 5 splittings on the surface 0.29 eV (31%) too low and the 3 recombinations 0.28 eV (22%) too high. In rev-vdW-DF2, 29 differences between them of over 0.2 eV (0.87 on average) were 58% off, and 86% had the right sign. So rev-vdW-DF2 missed our pass mark (0.2 eV and 25%, with differences under 50% off and 85% right in sign). RPBE met it. Trends between faces are barely tested. No measured case had a halogen, a precursor or a large ligand, or was on Mo or a silicide.", "A random 162 steps were searched again on PET-MAD alone, about three times as hard and from another seed. In rev-vdW-DF2 its top was over 0.1 eV lower (about 14% of a typical barrier) in 24, and that much higher in 11. Only 10 of the lower ones were converged saddles that lead to the products, and those were at most 0.5 eV lower.", "As a test of the program alone, VASP made r²SCAN+rVV10 single points on the same structures for 1099 steps of smaller fragments without spin. Its barriers differed from our DFT code's by a mean 0.004 eV (0.6% of their mean size), and by at most 0.03."], "outcome": "The top is a saddle that was converged on DFT's forces, with a negative curvature along its mode. DFT relaxations from its two sides gave the structures before and after it. Those could stop at 0.05 eV/Å, so either may be a shelf and no true minimum.", "top_above_the_reactants_eV": {"rev-vdW-DF2": 0.21, "r²SCAN+rVV10": 0.3, "optB88-vdW": 0.26, "RPBE": 0.27, "range": "0.09 eV, 35% of their mean size (0.09 eV without RPBE)"}, "top_above_the_free_molecule_eV": {"rev-vdW-DF2": -0.28, "r²SCAN+rVV10": -0.25, "optB88-vdW": -0.35, "RPBE": 0.56, "range": "0.91 eV, 253% of their mean size (0.10 eV without RPBE)", "signs": "differ, but only by RPBE's"}, "reaction_energy_eV": {"rev-vdW-DF2": -1.52, "r²SCAN+rVV10": -1.76, "optB88-vdW": -1.47, "RPBE": -1.56, "range": "0.29 eV, 18% of their mean size (0.29 eV without RPBE)", "signs": "agree"}, "rates": {"about": "By transition-state theory, at kT/h over the highest in free energy of the top and the two sides, with no tunnelling, diffusion or count of equivalent paths. Where two fragments meet, a constant is per site, and is to be multiplied by both coverages. The adsorbate's atoms vibrate harmonically on a rigid slab, with imaginary modes and those under 50 cm⁻¹ raised to that, which understates the entropy of what is loosely bound.", "°C": [200, 300, 400], "forward": {"rev-vdW-DF2_zero_point_change_to_the_top_eV": -0.04, "rev-vdW-DF2_prefactor_over_the_top_at_300_°C_per_s": "9.5e+12", "log10_rate_constant_per_s": {"rev-vdW-DF2": [11.1, 11.5, 11.8], "r²SCAN+rVV10": [10.2, 10.7, 11.1], "optB88-vdW": [10.6, 11.0, 11.4], "RPBE": [10.4, 10.9, 11.3], "range": [0.9, 0.8, 0.7], "range_without_RPBE": [0.9, 0.8, 0.7]}}, "backward": {"rev-vdW-DF2_zero_point_change_to_the_top_eV": -0.03, "rev-vdW-DF2_prefactor_over_the_top_at_300_°C_per_s": "1.2e+13", "log10_rate_constant_per_s": {"rev-vdW-DF2": [-5.0, -1.8, 0.4], "r²SCAN+rVV10": [-8.5, -4.7, -2.1], "optB88-vdW": [-5.1, -1.9, 0.4], "RPBE": [-6.1, -2.7, -0.4], "range": [3.5, 2.9, 2.5], "range_without_RPBE": [3.5, 2.9, 2.5]}}, "from_the_gas": {"about": "Of an ideal gas that is trapped at every collision, and then either leaves or takes this step, on 15 sites a nm².", "collisions_per_site_and_s_at_10_Pa": [4500.0, 4100.0, 3800.0], "log10_chance_per_collision": {"rev-vdW-DF2": [-1.4, -1.8, -2.0], "r²SCAN+rVV10": [-1.7, -2.0, -2.1], "optB88-vdW": [-0.7, -1.1, -1.4], "RPBE": [-10.3, -9.1, -8.2], "range": [9.6, 8.0, 6.8], "range_without_RPBE": [1.0, 0.9, 0.7]}}}, "in_rev-vdW-DF2": {"apart": {"SiF2I2*": "no bond to the slab", "SiF2I*": "Si to 1 Si", "I*": "I to 1 Si"}, "along_the_path": {"before": {"eV_against_the_top_on_the_structures_mesh": -0.18, "parting_Si2–I5_Å": 2.45, "bonded": "no bond to the slab"}, "top": {"eV_against_the_top_on_the_structures_mesh": 0.0, "parting_Si2–I5_Å": 2.71, "bonded": "I to 1 Si (×2)"}, "after": {"eV_against_the_top_on_the_structures_mesh": -0.52, "parting_Si2–I5_Å": 3.39, "bonded": "I to 1 Si (×2)"}}, "at_the_top": {"bonds_to_the_slab_Å": {"I4–Si(s)": [2.81], "I5–Si(s)": [2.69]}, "own_bonds_Å": {"F1–Si2": 1.61, "Si2–F3": 1.61, "Si2–I4": 2.66, "Si2–I5": 2.71}, "bader_charge_e": -0.22, "bader_charges_e": {"F1": -0.86, "Si2": 1.95, "F3": -0.85, "I4": -0.17, "I5": -0.29}, "work_function_eV": {"clean": 5.07, "with_it": 5.08}, "largest_move_of_a_slab_atom_Å": 0.12, "wavenumbers_cm-1": "70i 19 23 30 35 69 70 89 109 118 131 283 329 793 857", "structure_Å": "F1 0.00 0.00 3.43; Si2 -0.60 1.48 3.62; F3 -0.38 1.82 5.18; I4 -2.86 1.79 2.24; I5 1.35 3.01 2.53; Si(s) -4.53 2.17 0.01; Si(s) 1.46 2.60 -0.12"}}, "notes": ["SiF2I2* is taken as it lands from the gas, with no full bond from its Si to the slab. A form with one may be much lower, and may be the one in which it lands on another face.", "In RPBE the reactant lies above the free molecule at this structure, so that method's rates here mean little."], "run_times": ["a search for a fragment's poses with the learned potential PET-MAD (101 atoms): 356 s on 16 vCPUs (AMD EPYC).", "a search for a step's saddles with the learned potential PET-MAD (101 atoms): 1,540 s on 16 vCPUs (AMD EPYC).", "rev-vdW-DF2 search for a saddle and its ends in our DFT code, with the learned potential PET-MAD choosing the steps, 2 runs (101 atoms): 647 to 1,020 s each on 16 vCPUs (AMD EPYC).", "rev-vdW-DF2 relaxation of a slab in our DFT code (96 atoms): 43 s on 16 vCPUs (AMD EPYC).", "rev-vdW-DF2 single point on a slab in our DFT code, with a search for lower electronic states, 3 runs (96 to 101 atoms): 36 to 480 s each on 16 vCPUs (AMD EPYC, Intel Xeon).", "r²SCAN+rVV10 single point on a slab in our DFT code, with a search for lower electronic states, 2 runs (96 to 101 atoms): 139 to 153 s each on 16 vCPUs (AMD EPYC).", "optB88-vdW single point on a slab in our DFT code, with a search for lower electronic states, 2 runs (96 to 101 atoms): 37 to 39 s each on 16 vCPUs (AMD EPYC).", "RPBE single point on a slab in our DFT code, with a search for lower electronic states, 2 runs (96 to 101 atoms): 25 to 29 s each on 16 vCPUs (AMD EPYC).", "searches for saddles and their ends with a learned potential, and not DFT (101 atoms): 18 s on one shared H100.", "rev-vdW-DF2 force constants of an adsorbate by finite differences in our DFT code (101 atoms): 705 s on 16 vCPUs (AMD EPYC)."]}